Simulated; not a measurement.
{"formula": "Ta2Ni4Zn3", "space_group": "P-3m1", "property": "optical response and colour of a metal", "method": {"name": "r²SCAN", "program": "dft", "known_error": "In our tests on 21 metals, its reflectance near 633 nm missed the measured one by 4 percentage points in the median, but by 19 to 28 in copper, TiN and AuAl₂, and in an earlier test by 38 in VN."}, "notes": ["The spectrum is that of independent particles, without local fields or spin–orbit coupling. The free electrons' damping isn't calculated, but taken as 0.1 eV. The transitions between bands are smeared by 0.1 eV, and their lifetimes, which would smooth peaks and dips, are left out.", "A reflectance is a flat surface's at normal incidence, and the colour is that of its mirror reflection in daylight. They and ε are means over polarisations. The film is free-standing and has that mean ε, and the sunlight is AM1.5G. The sphere is far smaller than the wavelength, and a value for a range is a mean over photon energy.", "The lowest plasmon is taken as the first energy at which ε₁ rises through zero with an ε₂ under 2, or under 5 if that zero is sharp. The strongest peak of energy loss can lie far higher. Over 8 eV ε₁ often grazes zero, so the plasmon can be many eV wide, and another zero could have counted. Its energy hasn't been tested against measurement."], "structure": {"cell": {"a": 4.155, "c": 7.791}, "sites": [["Ta", "2d", "1/3", "2/3", 0.2178], ["Ni", "2c", 0, 0, 0.3431], ["Ni", "2d", "1/3", "2/3", 0.8962], ["Zn", "1a", 0, 0, 0], ["Zn", "2d", "1/3", "2/3", 0.5719]], "relaxed_in": "r²SCAN", "starting_structure": "a calculated one from the Alexandria database"}, "values": {"unscreened_plasma_energy_of_free_electrons_eV": 3.53, "least_unscreened_plasma_energy_over_polarisations_eV": 3.46, "polarisation_of_plasmon_and_onset": "none, as they are those of the mean ε", "lowest_plasmon_eV": 16.08, "interband_onset_eV": null, "reflectance_percent": {"450 nm": 50, "550 nm": 51, "633 nm": 51, "650 nm": 50}, "permittivity_at_633_nm": {"ε1": 10, "ε2": 23}, "interband_ε2": {"0.5 eV": 62, "0.75 eV": 26, "1 eV": 24, "1.25 eV": 23, "1.5 eV": 19, "2 eV": 24, "3 eV": 21, "5 eV": 9.2}, "colour_CIELAB": {"L*": 77, "a*": 1, "b*": 1, "C*": 2}, "sunlight_absorbed_by_an_opaque_piece_percent": 46, "daylight_through_a_10_nm_film_percent": 20, "width_of_hyperbolic_range_eV": 0.0, "absorption_of_a_small_sphere_in_water_um2_per_um3": {"400 to 700 nm": 10, "700 to 1350 nm": 5.4}, "mean_interband_ε2_from_800_to_2500_nm": 27}, "ground_state": {"method": "r²SCAN", "program": "dft", "energy_above_hull_meV_per_atom": 78, "magnetic_order": "none"}, "notes_on_the_results": {"notes": ["The free electrons' plasma energy is 3.53 eV (3.5 across c and 3.7 along c). The mean ε₁ first rises through zero at 0.95 eV, but with an ε₂ of 25 that is too damped to count as a plasmon. The lowest zero that is sharp, or has little loss, is the plasmon at 16.08 eV.", "Up to 8 eV, the mean ε₂ of the transitions between bands has a local peak of 24 at 2.0 eV. It is already over 1 at 0.3 eV, the lowest energy that is looked at, so no onset is given. A clear window, in which it stays under 1 just above the plasmon, is looked for only where the plasmon lies under 5 eV.", "At 633 nm, depending on the polarisation, it reflects 52% across c and 50% along c, a contrast of 2 points.", "The absorption of a small sphere of it in water has no strong, clear peak between 0.5 and 5 eV, but rises to 59 μm² per μm³ by 5 eV. The sphere's plasmon needs ε₁ near −3.5 and a small ε₂.", "From 7.24 eV to 7.76 eV, ε₁ is negative for one polarisation and positive for another, and that is the widest of several such stretches. But to count as hyperbolic it has to be larger in size than ε₂ in both, and no such range is 0.05 eV wide. Within that stretch it comes nearest at 7.44 eV, where ε is −0.64 + 5.4i across c and 0.49 + 5.3i along c."]}, "run_times": {"this_property": ["r²SCAN single point with independent-particle optics (9 atoms, 576 k-points, 136 bands, k·p interpolation between the k-points): 2.0 min on 4 vCPUs (AMD EPYC)."]}}